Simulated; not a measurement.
{"material": "amorphous Ta₂O₅", "defect": "P in place of O", "method": "These results are calculated by density functional theory, in the hybrid HSE06 unless a key names another functional. The film is modelled by 6 periodic cells, with no surface, which were chosen from 8 for a low energy and a wide gap. First the learned potential PET-MAD-S 1.6 quenched them from the melt at about 70 K/ps, with springs to keep hot anions from pairing. r²SCAN then aged each by keeping whichever of over 100 local disturbances lowered it, and r²SCAN+rVV10 relaxed it to zero stress. Plain r²SCAN then relaxed its atoms once more. Each site is a random O atom of a cell. The film only relaxes about the defect, and isn't melted or annealed with it, so an impurity that was there during growth may be bonded otherwise. Our plane-wave PAW DFT code relaxed each charge at fixed volume and spin, first in r²SCAN (500 eV) from distorted starts and from the neighbouring charges' structures, and then in HSE06 (450 eV) from the best of those, at Γ. Spin–orbit coupling and zero-point motion are left out. Charged cells have Kumagai and Oba's correction, and vertical levels that of Gake et al., both in our own code, with the film's dielectric constants from perturbation theory in r²SCAN, at Γ in one to three of its cells.", "known_error": "In our tests, mostly on vacancies, H and main-group guests in oxides and nitrides, a site's thermodynamic level in HSE06 moved by 0.05 eV in VASP at the same structures (root mean square), by 0.2 in a cell four times as large, and by 0.2 with 60% more starts, which moved a mean of six sites by 0.1. Most hardly moved, and a few by 1 eV or more. Those starts moved HSE06's vertical levels by 0.4 eV, and formation energies in both HSE06 and r²SCAN by 0.2, apart from two sites in Si₃N₄. Where we compared them, HSE06's gaps of such cells lay from about 1.5 eV under measured ones (SiO₂ and AlN) to about 1 over (Nb₂O₅), so whether a level near an edge is in a real film's gap isn't settled.", "check_against_measurements": "In HSE06, eleven vertical levels in amorphous oxides were 0.9 eV from measured absorption, photoemission and detrapping energies (root mean square), which misses our bar of 0.6, though an absorption also has the attraction that these leave out. The error in a change was 1.2 eV, against 2.1 for predicting none. HSE06's thermodynamic levels in two silicate glasses failed against redox potentials in melts: under 80% of pairs were in order, and changes were worse than predicting none. A melt compensates each charge and these cells don't, and the errors follow the defect's charge, by about 1 eV for each unit.", "definitions": "A level is the Fermi level at which two relaxed charges are equal in energy, whatever barrier lies between them. A vertical level keeps the atoms of its first charge, and has no attraction between electron and hole. Each method's edges are its own highest filled and lowest empty levels of the same cell with nothing added. They can be tail states, and they and the film's own traps can lie on the miscoordinated atoms that a fast quench leaves. U is the level at which a charge gains an electron less that at which it loses one. It is given only at sites where every carrier is on or beside the defect, so its mean needn't be the difference of the mean levels. A carrier counts as spread if under about half of it lies in a sphere of 15 atoms' volume. So small a cell can't hold a shallow, hydrogen-like state. A state with no unpaired electron is spin-restricted. Each method has its own state of each charge, which is the lowest that it found, except that one with a spread carrier has to be 0.7 eV lower to count, and one with a carrier trapped elsewhere 0.5 eV. Charges that weren't tried can be lower, as the film itself can trap further carriers. A bond is any contact within 0.45 Å of the covalent radii's sum that no third atom bridges at over 80°. Formation energies have the Fermi level at the method's own valence edge, and exchange atoms with black P and O₂ molecules. They leave out what the glass itself gained, where undoing the defect shows a gain. An atom's spin or share is that in its Voronoi cell.", "charges_tried": ["+1", "0", "−1"], "site": "5 of 6", "place_angstrom": [7.5, 2.82, 2.52], "bonds_of_the_O_that_was_there_in_r2scan": "Ta at 1.90, Ta at 1.95 Å", "the_host_cells_atoms_by_number_of_bonds_in_r2scan": {"O": {"2": 46, "3": 28, "4": 1}, "Ta": {"5": 4, "6": 22, "7": 4}}, "structure_before_relaxing_made_from_the_r2scan_host": {"lattice_angstrom": [[11.188, -0.169, 0.145], [-0.169, 11.082, -0.002], [0.145, -0.003, 11.201]], "positions_angstrom": {"O1": [6.1, 0.51, 3.44], "O2": [3.11, 2.19, 7.35], "O3": [4.38, 4.87, 0.02], "O4": [6.13, 5.09, 5.58], "O5": [0.82, 10.47, 2.0], "O6": [4.6, 9.61, 4.82], "O7": [9.09, 10.78, 1.97], "O8": [0.57, 0.98, 8.39], "O9": [0.73, 4.13, 7.54], "O10": [9.71, 7.68, 3.4], "O11": [3.5, 2.63, 1.59], "O12": [9.59, 8.35, 9.29], "O13": [4.01, 9.97, 1.25], "O14": [8.76, 10.92, 9.41], "O15": [4.6, 9.09, 10.07], "O16": [3.33, 5.51, 2.93], "O17": [3.1, 0.1, 9.02], "O18": [5.71, 1.5, 1.23], "O19": [4.59, 2.23, 10.13], "O20": [6.05, 4.83, 8.09], "O21": [6.39, 0.8, 9.21], "O22": [9.71, 0.14, 6.88], "O23": [9.81, 6.3, 5.38], "O24": [10.11, 3.0, 6.06], "O25": [3.86, 6.84, 5.2], "O26": [0.37, 4.98, 4.87], "O27": [10.15, 3.55, 3.37], "O28": [6.95, 10.17, 12.5], "O29": [2.79, 3.98, 9.33], "O30": [-0.03, 6.55, 7.56], "O31": [8.14, 2.35, 8.05], "O32": [9.14, 8.61, 0.85], "O33": [0.93, 9.66, 8.52], "O34": [7.57, 3.11, 5.21], "O35": [7.09, 9.66, 7.77], "O36": [0.01, 6.6, 10.35], "O37": [0.49, 1.55, 3.14], "O38": [0.89, 6.17, 2.88], "O39": [8.79, 1.08, 3.94], "O40": [1.52, 7.44, 5.15], "O41": [5.89, 5.18, 2.36], "O42": [2.36, 9.25, 3.44], "O43": [8.45, 7.59, 7.0], "O44": [1.82, 1.86, 10.88], "O45": [2.09, 7.64, 9.39], "O46": [1.74, 10.23, 5.74], "O47": [2.69, 7.3, 1.06], "O48": [7.92, 6.28, 9.79], "O49": [4.79, 10.83, 7.16], "O50": [7.19, 0.45, 6.14], "O51": [6.9, 3.79, 10.48], "O52": [0.43, 8.21, 1.3], "O53": [1.65, 4.66, 0.56], "O54": [2.71, 4.32, 5.5], "O55": [5.72, 6.98, 11.16], "O56": [10.16, 5.57, 1.59], "O57": [7.99, 1.14, 0.3], "O58": [3.09, 0.8, 3.71], "O59": [0.53, 1.07, 5.44], "O60": [8.24, 5.35, 3.58], "O61": [7.25, 9.03, 10.39], "O62": [5.06, 3.07, 3.88], "O63": [3.33, 8.65, 7.23], "O64": [7.87, 9.23, 5.02], "O65": [10.68, -0.37, -0.19], "O66": [5.18, 7.85, 2.11], "O67": [5.91, 7.12, 8.54], "O68": [3.61, 5.64, 7.52], "O69": [5.64, 2.48, 7.24], "O70": [10.62, 9.77, 4.23], "O71": [2.04, 9.85, 10.88], "O72": [10.64, 8.9, 6.71], "O73": [8.71, 4.79, 7.34], "O74": [5.92, 7.94, 6.22], "Ta75": [8.67, 10.23, 11.2], "Ta76": [4.54, 1.67, 2.87], "Ta77": [6.48, 2.0, 10.72], "Ta78": [6.83, 4.14, 3.71], "Ta79": [2.9, 3.38, -0.1], "Ta80": [3.0, 8.69, 5.35], "Ta81": [2.57, 3.99, 7.44], "Ta82": [1.21, 0.3, 10.06], "Ta83": [7.77, 7.99, 8.67], "Ta84": [10.18, 5.46, 3.55], "Ta85": [0.65, 6.26, 0.85], "Ta86": [8.11, 0.46, 7.83], "Ta87": [3.06, 9.19, 9.05], "Ta88": [5.53, 8.94, 0.55], "Ta89": [11.35, 10.69, 7.07], "Ta90": [5.21, 6.3, 6.72], "Ta91": [6.24, 5.57, 9.9], "Ta92": [4.51, 6.12, 1.58], "Ta93": [7.18, 3.6, 6.96], "Ta94": [10.26, 9.18, 2.29], "Ta95": [4.57, 1.22, 8.19], "Ta96": [10.3, 2.02, 4.45], "Ta97": [7.61, 0.88, 2.38], "Ta98": [10.47, 4.8, 6.7], "Ta99": [0.14, 7.77, 8.89], "Ta100": [9.44, 8.26, 5.37], "Ta101": [1.36, 0.01, 3.9], "Ta102": [2.2, 5.79, 4.43], "Ta103": [6.16, 9.85, 5.91], "Ta104": [2.3, 9.15, 1.49], "P105": [7.5, 2.82, 2.52]}}, "gap_in_hse06_ev": 4.89, "gap_in_r2scan_ev": 3.77, "levels": [{"charges": "+1/0", "above_valence_edge_in_hse06_ev": 3.73, "below_conduction_edge_in_hse06_ev": 1.16, "above_valence_edge_in_r2scan_ev": 2.95}, {"charges": "0/−1", "above_valence_edge_in_hse06_ev": 3.12, "below_conduction_edge_in_hse06_ev": 1.77, "above_valence_edge_in_r2scan_ev": 2.34}, {"charges": "+1/−1", "above_valence_edge_in_hse06_ev": 3.42, "below_conduction_edge_in_hse06_ev": 1.46, "above_valence_edge_in_r2scan_ev": 2.65}], "vertical_levels": [{"from_charge": "0", "to_charge": "+1", "above_valence_edge_in_hse06_ev": 1.37, "below_conduction_edge_in_hse06_ev": 3.52}, {"from_charge": "0", "to_charge": "−1", "above_valence_edge_in_hse06_ev": 4.31, "below_conduction_edge_in_hse06_ev": 0.58}, {"from_charge": "−1", "to_charge": "0", "above_valence_edge_in_hse06_ev": 1.87, "below_conduction_edge_in_hse06_ev": 3.02}], "u_by_charge_in_hse06_ev": {"0": -0.61}, "states_in_hse06": [{"charge": "+1", "unpaired_electrons": 0, "carriers": "on or beside the defect", "lowest_of_the_charges_tried_at_fermi_levels": "below 3.42 eV", "formation_energy_in_r2scan_ev": 2.93, "correction_included_in_hse06_ev": 0.13, "bonds_of_the_added_P": "O at 1.76, Ta at 2.52, Ta at 2.58 Å", "new_bonds_between_anions": ["O27–P105 at 1.76 Å"], "other_minima": [{"uncorrected_energy_over_this_in_hse06_ev": 0.17, "unpaired_electrons": 0}], "unpaired_electrons_tried_in_either_method": [0, 2], "starts": {"HSE06": 2, "r²SCAN": 16}, "largest_force_ev_per_angstrom": 0.022, "relaxed_positions_of_atoms_that_moved_over_0.15_angstrom": {"O14": [8.88, 10.83, 9.26], "O18": [6.0, 1.78, 1.36], "O22": [9.75, 0.41, 6.62], "O26": [0.32, 4.87, 4.77], "O27": [9.71, 3.4, 3.41], "O37": [0.29, 1.52, 3.27], "O39": [8.66, 0.92, 4.02], "O57": [8.0, 1.0, 0.15], "O59": [0.67, 1.1, 5.51], "O60": [8.23, 5.52, 3.78], "O72": [10.47, 9.03, 6.72], "Ta78": [6.74, 4.4, 3.84], "Ta96": [10.17, 1.73, 4.75], "P105": [8.38, 3.16, 2.28]}}, {"charge": "0", "unpaired_electrons": 1, "carriers": "on or beside the defect", "formation_energy_in_r2scan_ev": 5.88, "bonds_of_the_added_P": "Ta at 2.47, Ta at 2.60, Ta at 2.73 Å", "atoms_with_most_spin": [{"atom": "P105", "spin": 0.73}, {"atom": "O18", "spin": 0.11, "from_the_added_atom_angstrom": 2.7, "bonds": "Ta at 1.93, Ta at 2.01, Ta at 2.30 Å"}], "unpaired_electrons_tried_in_either_method": [1], "starts": {"HSE06": 1, "r²SCAN": 13}, "largest_force_ev_per_angstrom": 0.027, "relaxed_positions_of_atoms_that_moved_over_0.15_angstrom": {"O18": [5.68, 1.3, 1.27], "O28": [6.98, 9.97, 12.57], "O41": [5.85, 5.34, 2.42], "O51": [6.83, 3.77, 10.2], "O57": [7.91, 0.85, 0.21], "Ta78": [6.71, 4.41, 3.84], "Ta97": [7.59, 0.64, 2.37], "P105": [7.63, 3.05, 1.82]}}, {"charge": "−1", "unpaired_electrons": 0, "lowest_of_the_charges_tried_at_fermi_levels": "above 3.42 eV", "formation_energy_in_r2scan_ev": 8.23, "correction_included_in_hse06_ev": -0.02, "bonds_of_the_added_P": "Ta at 2.38, Ta at 2.50, Ta at 2.62 Å", "unpaired_electrons_tried_in_either_method": [0], "starts": {"HSE06": 1, "r²SCAN": 9}, "largest_force_ev_per_angstrom": 0.04, "relaxed_positions_of_atoms_that_moved_over_0.15_angstrom": {"O11": [3.64, 2.87, 1.57], "O13": [4.01, 9.81, 1.22], "O18": [5.25, 1.05, 0.99], "O28": [7.03, 9.88, 12.66], "O29": [2.66, 4.07, 9.37], "O51": [6.75, 3.77, 10.36], "O57": [7.81, 0.77, 0.28], "O58": [3.11, 0.85, 3.53], "Ta77": [6.4, 1.94, 10.93], "Ta78": [6.67, 4.27, 3.76], "Ta97": [7.66, 0.6, 2.45], "P105": [7.49, 2.89, 1.84]}}]}